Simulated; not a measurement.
{"formula": "DyIr2Si2", "space_group": "I4/mmm", "property": "phonon-limited electrical resistivity", "method": {"name": "Harmonic phonons and their coupling to the electrons by linear response in r²SCAN, without spin–orbit coupling, and then the Boltzmann equation, whose result our own script scales to the converged plasma energy", "program": "our DFT code", "known_error": "In our tests it gave 0.35 to 1.6 times the measured resistivities of 37 compounds, and typically 0.85 times, but no crystal in those tests has 4f moments."}, "notes": ["The mesh of phonons stands for a supercell 11 Å wide. The electrons' smearing of 0.4 eV, with which the phonons were calculated, can hide a weak charge-density wave. For the sums over the Fermi surface, the phonons and their coupling were interpolated onto a much denser mesh.", "The resistivity that is given without an axis is the inverse of the conductivity's mean over directions, the mean free path is a mean too, and the plasma energy a root mean square.", "In our tests on 20 superconductors, λ in r²SCAN was typically 1.5 times the value inferred from experiment.", "The remaining notes are on the crystal's structure and ground state.", "Dy is calculated as trivalent, with its 4f electrons held in the core, so their moment and levels are left out. Its PAW file is pslibrary's, regenerated with an added f projector that was set by agreement with VASP.", "The ground state's values with spin–orbit coupling are our DFT code's without it, plus the changes that VASP finds in r²SCAN, since our DFT code can't add it with our PAW files that hold 4f electrons in the core."], "caution": "Some of these results are doubtful; see the notes after them.", "values": {"resistivity_300K_microohm_cm": 18, "resistivity_by_axis_300K_microohm_cm": {"a": 26, "c": 12}, "resistivity_rise_300K_percent_per_K": 0.38, "resistivity_77K_microohm_cm": 2.9, "resistivity_of_8nm_wire_along_best_of_three_axes_300K_microohm_cm": 22, "current_weighted_mean_free_path_300K_nm": 10, "drude_lifetime_300K_fs": 13, "electronic_thermal_conductivity_by_wiedemann_franz_300K_W_per_m_K": 40, "plasma_energy_eV": 4.5, "plasma_energy_by_axis_eV": {"a": 3.9, "c": 5.5}, "root_mean_square_fermi_speed_1e6_m_per_s": 0.57, "states_of_both_spins_at_fermi_level_per_eV_per_atom": 0.4, "electron_phonon_coupling_lambda": 0.35, "transport_electron_phonon_coupling": 0.36, "phonon_energy_below_which_half_of_the_transport_coupling_lies_meV": 13, "phonon_energy_below_which_half_of_the_resistivity_at_77K_lies_meV": 12}, "structure": {"cell": {"a": 4.058, "c": 9.911}, "sites": [["Dy", "2a", 0, 0, 0], ["Ir", "4d", 0, 0.5, 0.25], ["Si", "4e", 0, 0, 0.3781]], "relaxed_in": "r²SCAN", "starting_structure": "a calculated one from the Materials Project"}, "ground_state": {"method": "r²SCAN", "program": "our DFT code", "energy_above_hull_meV_per_atom": 0, "magnetic_order_without_4f_moments": "none"}, "notes_on_the_results": {"notes": ["The density of states is averaged over much less than 0.1 eV, and a mean over that range differs from it.", "In μΩ cm, the resistivity is 1207 times the transport coupling, λ_tr, over the square of the plasma energy in eV, times 0.93 for how fully 300 K excites the phonons, and times 0.95 for the rest: the current favours the states that scatter least, and the bands change within kT of the Fermi level. The rise with temperature and the value at 77 K are by Ziman's formula, which at 77 K lay 10 to 80% above the full Boltzmann equation in our tests.", "The wire is a square one along c, the best of three directions at right angles, whose walls scatter every electron diffusely. Wires in other directions may differ: in our two tests on cubic metals, they gave up to 7% more in NiAl, and about twice as much in ReO₃.", "The mean free path isn't scaled to the converged plasma energy, and its convergence with the mesh for the Fermi surface wasn't checked. With an eighth of the points on the mesh for the Fermi surface, the resistivity comes out within 1%, and the wire's differs by under 1%. The full mesh's density of states is within 3% of the converged one. The phonons' own mesh wasn't refined. At q = (0.5, 0, 0.5) in the reciprocal axes of the cell that is given, where a distortion would double the primitive cell, the phonons are merely interpolated, so an instability there could be missed.", "The Fermi level lies on a narrow peak, where the density of states is 29% above its mean over about 0.2 eV either way. The smeared phonons don't feel that peak, and scattering would wash it out, so λ may be too high. The 4f moments of Dy, which would scatter the carriers too, are left out. Spin–orbit coupling is left out, which may matter with Ir.", "The remaining notes are on the crystal's structure and ground state.", "Learned potentials relaxed some other structures of this formula and put them higher, and DFT didn't calculate them, so one may still be lower."]}, "run_times": {"this_property": ["Our DFT code, r²SCAN single point, 2 runs (5 atoms): 6 s (128 k-points) and 12 s (1,125 k-points) on 4 vCPUs (Intel Xeon).", "Our DFT code, r²SCAN relaxation (5 atoms, 512 k-points, 4 steps): 14 s on 4 vCPUs (Intel Xeon).", "Our DFT code, r²SCAN DFPT electron–phonon coupling with its ground state, Boltzmann resistivity and Eliashberg equations (5 atoms, 432 k-points, 16-point q-mesh, 8,192-point fine k- and q-mesh): 2.0 h on 16 vCPUs (Intel Xeon).", "Together these used 32 vCPU-hours."]}}